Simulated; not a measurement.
{"case": "Sn in place of Ga at the interface of Au(001) on GaAs(001)", "method": "The results below are calculated by density functional theory, and not measured. Each follows the name of its functional. The learned potential PET-MAD relaxed 54 starting structures. From its lowest and displacements of the best, r²SCAN in our DFT code (PAW, 500 eV, Gaussian smearing of 0.1 eV) relaxed 12 to 0.02 eV/Å on a shifted 3×3 k-mesh, and gave the listed sites' values on 5×5. The slab has a dipole correction. Its two ends are held, at the distance that PET-MAD's relaxation or else the clean cell gave, unless r²SCAN's stress across it was over 0.3 GPa and so reset that. HSE06, also in our DFT code, ran on the whole cell at r²SCAN's structures. Its value is its difference from r²SCAN on 2×2, added to r²SCAN's. Taking that on 2×2 with another shift instead moves the energies and shifts that are given by up to 0.03 eV. For 3 of HSE06's sites our DFT code warned that a state with a gap or unpaired electrons might lie lower, which wasn't pursued. Band edges are the bulk crystal's in the same functional, placed in the cell by the potential at its atoms. For the lower density, only each region's lowest site, and any undistorted rival of a distorted one, were relaxed again by r²SCAN in a wider cell, with spin where they had it and values on 3×3. The meshes leave a change of under about 0.03 eV between the densities unresolved. A site has spin only where a moment is given. Nothing has spin–orbit coupling.", "check_against_measurements": "Too few measurements were found to check this method on compounds: r²SCAN missed 5 measured shifts of the barrier, all but one by hydrogen at an unknown density, by 0.06 eV (root mean square), against 0.14 eV for guessing no change. At contacts on Si and Ge the same method failed its checks of both segregation energies and shifts. No measurement tested a segregation or partition energy at a contact on a compound, which site is lowest, the barriers themselves, or any value in HSE06 or at the lower density.", "numerical_checks": "In 24 cases at contacts, r²SCAN single points in VASP came within 0.08 eV of our DFT code's for one segregation energy each and any shift, and a finer k-mesh moved those by up to 0.04 eV. A longer search found no lower site for that energy but for a form of Se in Si that only a dense sheet can take. A slab thinner by a fifth moved four dopants' energies at one contact by up to 0.07 eV from the semiconductor's interior and 0.13 eV from the metal's.", "limits": "This is one ordered interface at 0 K, with one dopant atom in each cell. It has no steps, dislocations, vacancies, clusters or second phases, which can dominate a real sample, and nothing tests whether so much of the dopant would dissolve.", "interface": "Calculated figures here are r²SCAN's, unless another method is named. Au (fcc, space group Fm-3m, with a = 4.12 Å before straining) is laid with its (001) face on GaAs(001), and its [1 0 0] direction along the semiconductor's [1 1 0]. The semiconductor has r²SCAN's own lattice, and the contact is strained to fit it, by −2.8% both along that direction and across it. That leaves it under a mean compression of 1.8 GPa, which a relaxed film lacks. That stress raises a dopant's energy inside the contact by about 0.06 eV for each 5 Å³ that it adds, and does the opposite for one that shrinks the crystal. This orientation was picked because it fits a small cell, and needn't be the one in which a real film grows. The GaAs ends in a plane of 4 Ga. The next plane has 8 Au, and the one over it 8 Au. The bonds from the semiconductor to the contact, up to 1.2 times the sum of the covalent radii, are 16 Ga–Au of 2.57 to 2.83 Å. The slab has 30 Å of the semiconductor under 15 Å of the contact. The contact's far face is held on the strained crystal's sites, and is bare. Hydrogen closes 6 of the 8 bonds of the semiconductor's far face, and lone pairs fill the rest. The learned potential PET-MAD searched over where each crystal ends and how the two lie, with single atoms of Au added or removed, and r²SCAN relaxed 10 of its lowest structures. The lowest of those was taken, with chemical potentials in the middle of their range. Short anneals with that potential then found no lower arrangement of the same atoms. The search may have missed a lower structure, and kept only abrupt ones, so any mixing or further reaction of the two crystals is left out. The structure wasn't compared with a measured one.", "definitions": "The segregation energy is that of the cell with Sn on the lowest site found at the interface, less that with it on the lowest found in one side's interior, both in place of Ga. It is negative where the dopant prefers the interface, which reaches from about 4.0 Å under the boundary to 4.3 Å over it. The boundary is the height at which GaAs, below, meets Au. The energies in sites count from that lowest site at the interface. Every cell is neutral and has one dopant, so in an interior too the dopants form a sheet. Its carriers can pass to the other side, 1 to 2 nm away, so that reference isn't a bulk crystal's at a set Fermi level. The shift is the doped cell's barrier for electrons less the clean cell's, from the electrostatic potential at the deep atoms of each side, so that it includes any band bending in the first 1 to 2 nm. The barrier for holes changes by as much the other way. A barrier lies between the Fermi level and a band edge of bulk GaAs, and is negative where the Fermi level is in that band. It wasn't tried in place of As or Au or as an interstitial, where it may lie lower.", "warnings": ["HSE06 had a coarse k-mesh here, on which other contacts' shifts were up to about 0.1 eV off.", "Inside GaAs the dopant trades some charge with Au, which lowers that reference by an amount that depends on its depth and density.", "Some of these results are doubtful; see the notes after them."], "dopant_density_in_1e14_per_cm2": 1.56, "segregation_energy_eV": {"from the interior of GaAs": {"r2SCAN": -1.29, "HSE06": -1.36}}, "electron_barrier_shift_eV": {"r2SCAN": -0.12, "HSE06": -0.16}, "lowest_site_at_the_interface": {"relaxed_in": "r2SCAN", "place": "the first atomic layer of GaAs", "sort": "in place of Ga", "height_over_the_boundary_A": -0.9, "neighbours": "2 As at 2.65 Å and 4 Au at 2.68 to 2.94 Å", "replaces_atom": 82}, "barriers_eV": {"r2SCAN": {"clean": {"for electrons": 0.6, "for holes": 0.36}, "doped": {"for electrons": 0.48, "for holes": 0.48}}, "HSE06": {"clean": {"for electrons": 0.84, "for holes": 0.51}, "doped": {"for electrons": 0.68, "for holes": 0.67}}}, "at_a_lower_density_in_r2SCAN": {"dopant_density_in_1e14_per_cm2": 0.78, "segregation_energy_eV": {"from the interior of GaAs": -1.03}, "electron_barrier_shift_eV": -0.05, "neighbours_at_the_interface": "2 As at 2.65 Å and 4 Au at 2.68 to 2.91 Å"}, "sites": [{"relaxed_in": "r2SCAN", "place": "the interior of GaAs", "sort": "in place of Ga", "height_over_the_boundary_A": -15.1, "neighbours": "4 As at 2.62 to 2.64 Å", "replaces_atom": 39, "counts_as_the_interface": false, "energy_eV": {"r2SCAN": 1.29, "HSE06": 1.36}, "raises_the_upper_ends_levels_against_the_lowers_by_eV": {"r2SCAN": 1.17}}, {"relaxed_in": "r2SCAN", "place": "the seventh atomic layer of GaAs", "sort": "in place of Ga", "height_over_the_boundary_A": -9.5, "neighbours": "4 As at 2.60 to 2.62 Å", "replaces_atom": 43, "counts_as_the_interface": false, "energy_eV": {"r2SCAN": 1.05}, "raises_the_upper_ends_levels_against_the_lowers_by_eV": {"r2SCAN": 1.12}}, {"relaxed_in": "r2SCAN", "place": "the third atomic layer of GaAs", "sort": "in place of Ga", "height_over_the_boundary_A": -3.8, "neighbours": "4 As at 2.60 to 2.62 Å", "replaces_atom": 80, "counts_as_the_interface": true, "energy_eV": {"r2SCAN": 0.53, "HSE06": 0.51}, "electron_barrier_shift_eV": {"r2SCAN": -0.51, "HSE06": -0.58}}, {"relaxed_in": "r2SCAN", "place": "the first atomic layer of GaAs", "sort": "in place of Ga", "height_over_the_boundary_A": -0.9, "neighbours": "2 As at 2.65 Å and 4 Au at 2.68 to 2.94 Å", "replaces_atom": 82, "counts_as_the_interface": true, "energy_eV": {"r2SCAN": 0.0, "HSE06": 0.0}, "electron_barrier_shift_eV": {"r2SCAN": -0.12, "HSE06": -0.16}}], "change_in_an_electrons_potential_energy": {"about": "In r²SCAN, with the dopant on that lowest site: the median over the other atoms in slices of 4 Å, against the deep atoms of GaAs.", "height_over_the_boundary_A": [-30, -27, -22, -18, -14, -10, -6, -3, 2, 6, 11, 14, 16], "eV": [0.0, 0.0, 0.0, 0.0, 0.0, 0.0, 0.0, -0.01, 0.11, 0.13, 0.13, 0.12, 0.13]}, "structures": {"about": "Cartesian positions in Å, both relaxed in r²SCAN. The doped one has the lowest site at the interface, and began from PET-MAD's relaxed structure. Atoms count from 1.", "cell": [[8.0141, 0.0, 0.0], [0.0, 8.0141, 0.0], [0.0, 0.0, 60.9699]], "boundary_z": 38.3, "held_atoms": [1, 2, 8, 9, 15, 16, 22, 23, 29, 30, 31, 32, 33, 34, 129, 130, 133, 134, 137, 138, 141, 142, 145, 146, 149, 150, 153, 154, 157, 158], "clean": ["As 2.002 0.054 7.325", "Ga 4.181 4.024 8.930", "As 4.007 6.022 10.343", "Ga 6.010 1.982 11.761", "As 6.010 4.006 13.163", "Ga 0.009 0.000 14.596", "As 0.000 2.004 16.013", "As 2.003 3.873 7.712", "Ga 3.833 0.016 8.931", "As 4.007 2.015 10.343", "Ga 6.010 6.030 11.763", "As 6.010 0.000 13.194", "Ga 8.005 4.007 14.596", "As 0.000 6.011 16.013", "As 6.010 7.877 7.713", "Ga 7.840 4.024 8.930", "As 0.000 6.022 10.344", "Ga 2.003 2.022 11.762", "As 2.003 4.006 13.194", "Ga 3.998 0.000 14.596", "As 4.007 2.004 16.013", "As 6.011 4.055 7.324", "Ga 0.173 0.016 8.931", "As 0.000 2.015 10.343", "Ga 2.003 5.989 11.761", "As 2.003 8.013 13.163", "Ga 4.016 4.007 14.596", "As 4.007 6.011 16.013", "H 2.001 6.561 7.197", "H 2.002 4.654 6.429", "H 2.003 2.505 7.078", "H 6.011 6.508 7.080", "H 6.011 0.641 6.428", "H 6.010 2.547 7.205", "Ga 2.003 6.008 17.431", "As 2.003 0.000 18.847", "Ga 4.008 4.007 20.266", "As 4.007 6.011 21.684", "Ga 6.011 2.003 23.102", "As 6.011 4.007 24.519", "Ga 0.001 0.000 25.937", "As 0.001 2.003 27.355", "Ga 2.004 6.010 28.773", "As 2.004 -0.001 30.191", "Ga 4.008 4.006 31.610", "Ga 2.003 2.006 17.431", "As 2.004 4.007 18.851", "Ga 4.006 0.000 20.266", "As 4.007 2.003 21.684", "Ga 6.011 6.011 23.102", "As 6.011 0.000 24.520", "Ga 0.000 4.007 25.937", "As 0.001 6.010 27.355", "Ga 2.004 2.003 28.773", "As 2.004 4.006 30.191", "Ga 4.008 -0.001 31.610", "Ga 6.010 6.013 17.431", "As 6.011 0.000 18.851", "Ga 8.013 4.007 20.266", "As 0.000 6.011 21.684", "Ga 2.004 2.004 23.102", "As 2.004 4.007 24.520", "Ga 4.007 0.000 25.937", "As 4.008 2.003 27.355", "Ga 6.011 6.010 28.773", "As 6.011 -0.001 30.191", "Ga 0.001 4.006 31.610", "Ga 6.010 2.001 17.431", "As 6.011 4.007 18.847", "Ga 0.001 0.000 20.266", "As 0.000 2.003 21.684", "Ga 2.004 6.010 23.102", "As 2.004 0.000 24.519", "Ga 4.008 4.007 25.937", "As 4.008 6.010 27.355", "Ga 6.011 2.003 28.773", "As 6.011 4.006 30.191", "Ga 0.001 -0.001 31.610", "As 4.008 6.010 33.026", "Ga 6.011 2.003 34.445", "As 6.012 4.006 35.867", "Ga 0.001 -0.001 37.351", "Au 2.005 6.009 41.443", "Au 0.002 6.008 43.609", "Au 6.013 6.006 45.769", "Au 0.002 4.005 41.395", "Au 6.013 4.004 43.588", "Au 4.010 4.002 45.781", "Au 4.009 2.002 38.977", "Au 2.005 4.005 39.336", "As 4.008 2.003 33.026", "Ga 6.011 6.010 34.445", "As 6.012 -0.001 35.867", "Ga 0.001 4.006 37.351", "Au 2.005 2.002 41.443", "Au 0.002 2.001 43.609", "Au 6.013 1.999 45.769", "Au 0.002 -0.002 41.394", "Au 6.013 8.011 43.588", "Au 4.010 8.010 45.781", "Au 4.008 6.009 38.977", "Au 2.005 -0.001 39.336", "As 0.001 6.010 33.026", "Ga 2.004 2.003 34.445", "As 2.005 4.006 35.867", "Ga 4.008 -0.001 37.351", "Au 6.012 6.009 41.443", "Au 4.009 6.008 43.609", "Au 2.006 6.006 45.769", "Au 4.009 4.005 41.395", "Au 2.006 4.004 43.588", "Au 0.003 4.002 45.781", "Au 0.001 2.002 38.977", "Au 6.012 4.006 39.336", "As 0.001 2.003 33.026", "Ga 2.004 6.010 34.445", "As 2.005 -0.001 35.867", "Ga 4.008 4.006 37.351", "Au 6.012 2.002 41.443", "Au 4.009 2.001 43.609", "Au 2.006 1.999 45.769", "Au 4.009 -0.002 41.395", "Au 2.006 8.011 43.588", "Au 0.003 8.010 45.781", "Au 0.002 6.009 38.977", "Au 6.012 -0.002 39.336", "Au 0.004 6.004 47.958", "Au 6.015 6.003 50.132", "Au 4.014 6.002 52.306", "Au 2.021 6.002 54.470", "Au 6.014 4.000 47.972", "Au 4.012 3.999 50.143", "Au 2.011 3.998 52.306", "Au 0.017 3.998 54.470", "Au 0.004 1.997 47.958", "Au 6.015 1.995 50.132", "Au 4.014 1.995 52.306", "Au 2.021 1.995 54.470", "Au 6.014 8.007 47.972", "Au 4.012 8.006 50.143", "Au 2.011 8.005 52.306", "Au 0.017 8.005 54.470", "Au 4.011 6.004 47.958", "Au 2.008 6.003 50.132", "Au 0.007 6.002 52.306", "Au 6.028 6.002 54.470", "Au 2.007 4.000 47.972", "Au 0.005 3.999 50.143", "Au 6.018 3.998 52.306", "Au 4.024 3.998 54.470", "Au 4.011 1.997 47.958", "Au 2.008 1.995 50.132", "Au 0.007 1.995 52.306", "Au 6.028 1.995 54.470", "Au 2.007 8.007 47.972", "Au 0.005 8.006 50.143", "Au 6.018 8.005 52.306", "Au 4.024 8.005 54.470"], "doped": ["As 2.002 0.054 7.174", "Ga 4.181 4.024 8.779", "As 4.007 6.022 10.192", "Ga 6.010 1.982 11.609", "As 6.010 4.006 13.012", "Ga 0.008 0.001 14.444", "As 0.000 2.004 15.862", "As 2.003 3.873 7.561", "Ga 3.833 0.016 8.779", "As 4.006 2.015 10.191", "Ga 6.010 6.030 11.611", "As 6.010 0.000 13.043", "Ga 8.004 4.008 14.444", "As -0.001 6.011 15.862", "As 6.010 7.877 7.561", "Ga 7.840 4.024 8.779", "As -0.001 6.022 10.193", "Ga 2.003 2.023 11.611", "As 2.003 4.006 13.043", "Ga 3.997 0.001 14.444", "As 4.006 2.004 15.862", "As 6.011 4.055 7.172", "Ga 0.173 0.016 8.780", "As -0.001 2.016 10.192", "Ga 2.003 5.989 11.610", "As 2.003 8.013 13.011", "Ga 4.015 4.008 14.445", "As 4.007 6.011 15.862", "H 2.001 6.561 7.045", "H 2.002 4.654 6.277", "H 2.003 2.505 6.927", "H 6.011 6.508 6.929", "H 6.011 0.641 6.276", "H 6.010 2.547 7.053", "Ga 2.003 6.009 17.279", "As 2.003 0.000 18.695", "Ga 4.007 4.008 20.114", "As 4.006 6.010 21.532", "Ga 6.009 2.004 22.950", "As 6.009 4.008 24.369", "Ga -0.001 0.001 25.780", "As -0.001 2.001 27.199", "Ga 2.000 6.015 28.620", "As 2.001 0.001 30.045", "Ga 4.006 4.008 31.430", "Ga 2.003 2.006 17.280", "As 2.003 4.008 18.699", "Ga 4.005 0.000 20.115", "As 4.006 2.005 21.532", "Ga 6.009 6.011 22.950", "As 6.008 0.001 24.366", "Ga -0.001 4.008 25.786", "As -0.001 6.014 27.199", "Ga 2.000 2.001 28.620", "As 1.995 4.008 30.030", "Ga 4.006 0.001 31.464", "Ga 6.010 6.014 17.280", "As 6.010 0.001 18.699", "Ga 8.012 4.008 20.115", "As -0.001 6.011 21.533", "Ga 2.003 2.005 22.950", "As 2.003 4.008 24.369", "Ga 4.006 0.001 25.786", "As 4.006 2.003 27.205", "Ga 6.013 6.015 28.620", "As 6.011 0.001 30.045", "Ga -0.001 4.008 31.461", "Ga 6.010 2.001 17.279", "As 6.010 4.007 18.695", "Ga 0.000 0.000 20.115", "As -0.001 2.004 21.533", "Ga 2.003 6.010 22.950", "As 2.004 0.001 24.365", "Ga 4.006 4.008 25.788", "As 4.006 6.013 27.205", "Ga 6.013 2.001 28.620", "As 6.017 4.008 30.030", "Ga -0.001 0.001 31.468", "As 4.006 5.994 32.861", "Ga 5.999 2.038 34.291", "As 6.013 4.008 35.763", "Sn 0.000 0.001 37.281", "Au 2.000 6.007 41.428", "Au 0.003 6.003 43.581", "Au 6.016 6.003 45.760", "Au 0.001 4.007 41.319", "Au 6.018 4.005 43.573", "Au 4.011 4.002 45.789", "Au 4.007 2.010 38.863", "Au 2.059 4.008 39.306", "As 4.006 2.021 32.860", "Ga 5.999 5.978 34.291", "As 5.914 0.001 35.666", "Ga -0.001 4.008 37.269", "Au 1.998 2.007 41.428", "Au 0.003 2.006 43.582", "Au 6.016 2.002 45.760", "Au 0.001 -0.001 41.346", "Au 6.024 8.012 43.592", "Au 4.011 8.009 45.793", "Au 4.008 6.006 38.863", "Au 2.069 0.001 39.366", "As -0.001 6.008 32.885", "Ga 2.012 2.038 34.291", "As 2.000 4.008 35.763", "Ga 4.007 0.001 37.281", "Au 6.017 6.007 41.428", "Au 4.010 6.004 43.611", "Au 2.007 6.003 45.760", "Au 4.008 4.006 41.397", "Au 2.002 4.005 43.574", "Au 0.004 4.002 45.768", "Au 0.000 2.078 38.979", "Au 5.956 4.008 39.306", "As -0.001 2.008 32.885", "Ga 2.012 5.978 34.291", "As 2.100 0.001 35.666", "Ga 4.007 4.008 37.246", "Au 6.018 2.007 41.428", "Au 4.010 2.005 43.611", "Au 2.007 2.002 45.760", "Au 4.008 0.000 41.454", "Au 1.996 8.012 43.592", "Au 0.004 8.009 45.776", "Au 0.000 5.938 38.978", "Au 5.945 0.001 39.366", "Au 0.005 6.002 47.949", "Au 6.017 6.003 50.131", "Au 4.014 6.002 52.306", "Au 2.021 6.002 54.470", "Au 6.018 4.000 47.968", "Au 4.012 3.999 50.145", "Au 2.011 3.998 52.306", "Au 0.017 3.998 54.470", "Au 0.005 1.998 47.949", "Au 6.017 1.995 50.131", "Au 4.014 1.995 52.306", "Au 2.021 1.995 54.470", "Au 6.018 8.007 47.967", "Au 4.012 8.006 50.144", "Au 2.011 8.005 52.306", "Au 0.017 8.005 54.470", "Au 4.012 6.003 47.960", "Au 2.007 6.003 50.131", "Au 0.007 6.002 52.306", "Au 6.028 6.002 54.470", "Au 2.005 4.000 47.968", "Au 0.005 3.999 50.142", "Au 6.018 3.998 52.306", "Au 4.024 3.998 54.470", "Au 4.012 1.997 47.960", "Au 2.007 1.995 50.131", "Au 0.007 1.995 52.306", "Au 6.028 1.995 54.470", "Au 2.006 8.007 47.967", "Au 0.005 8.006 50.141", "Au 6.018 8.005 52.306", "Au 4.024 8.005 54.470"]}, "notes_on_the_results": {"warnings": ["In r²SCAN a site about halfway to the interior of GaAs differs from the like site there by −0.24 eV, so that reference depends on its depth or its neighbours.", "In r²SCAN the segregation energy from GaAs changes by +0.26 eV at the lower density, so the main value isn't a lone dopant's."]}, "run_times": ["r²SCAN relaxation in our DFT code, 14 runs (158 atoms): 329 to 1,690 s each on 16 vCPUs (AMD EPYC, Intel Xeon).", "search of the dopant's sites with the learned potential PET-MAD (158 atoms): 167 s on 16 vCPUs (AMD EPYC).", "r²SCAN single point in our DFT code, 11 runs (158 to 316 atoms): 344 to 648 s each on 32 vCPUs (AMD EPYC).", "HSE06 single point in our DFT code, 8 runs (158 atoms): 279 to 441 s each on 32 vCPUs (AMD EPYC).", "r²SCAN single point in our DFT code, 8 runs (158 atoms): 125 to 203 s each on 16 vCPUs (AMD EPYC).", "r²SCAN relaxation in our DFT code, 6 runs (316 atoms): 314 to 612 s each on 32 vCPUs (AMD EPYC).", "r²SCAN band edges of a bulk crystal in our DFT code, 2 runs (2 atoms): 5 to 7 s each on 16 vCPUs (AMD EPYC).", "HSE06 band edges of a bulk crystal in our DFT code (2 atoms): 8 s on 16 vCPUs (AMD EPYC)."]}